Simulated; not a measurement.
{"step": "SiHCl* → SiCl* + H*", "face": "Ni(111)", "about": "Part of a network of reactions for the thermal atomic layer deposition of Ni on itself. The slab was cut from the crystal at rev-vdW-DF2's lattice (a = 3.497 Å), and is 6.1 Å thick, with its lowest 50% of atoms held. It's a magnet in rev-vdW-DF2, with up to 0.7 μB on an atom, and the learned potentials that proposed its structures take no spin. In rev-vdW-DF2's tests of this slab with Cl, CO and an adatom, a finer k-mesh than the energies' moved an energy of adsorption by up to 0.01 eV (0.8%), a wider cell (where the site was the same) by 0.007 eV (0.4%), and more held layers by 0.01 eV (0.6%), where the percentages are of those energies' mean size. r²SCAN+rVV10 makes the clean slab a stronger magnet than rev-vdW-DF2 does (0.81 μB an atom against 0.65), and can stand apart on it: counted from CH₄ and H₂, it puts a C atom 0.48 eV higher, against at most 0.13 on the pure metals without spin.", "method": "Plane-wave PAW DFT in our DFT code. rev-vdW-DF2 made the structures and vibrations, from starts that learned potentials proposed, and r²SCAN+rVV10, optB88-vdW and RPBE are single points on those structures. optB88-vdW is close kin to rev-vdW-DF2, so their agreement shows little, and RPBE has no dispersion, so it binds large fragments too weakly. A star marks what is adsorbed. Each fragment is alone in its cell on a clean face, where a film that grows is crowded and rough. Energies are electronic, with no zero-point energy unless they say so. The slab is Ni64, with its lowest 32 atoms held, in a cell of 0.85 nm² by 22.5 Å, with a dipole correction. Its k-mesh is 2×2 shifted for structures and 3×3 shifted for energies, which are extrapolated from a Gaussian smearing of 0.2 eV. Each energy had a search for lower electronic states. rev-vdW-DF2's also tested for a magnet, and the other methods have spin only where it found one. Wavenumbers are with the slab held still, so by the reduced mass the stretch of a bond to one of its atoms is too low, by up to about half where that atom is much the lighter. Reactants and products are each at their lowest found, and apart, from runs that aren't among those timed here. Atoms count as bonded within 1.22 times the sum of their covalent radii plus 0.1 Å, and hollows of different stacking aren't told apart.", "search": "The learned potential PET-MAD began 18 scans and 40 guesses with the bonds half made, and refined the lowest, which it also tried at 24 other places. Another learned potential climbed from 32 copies of the lowest tops. DFT tried 1 of the lowest paths, and a lower one may exist. Moves between sites and conformers are taken to be faster than the step. One calculator jumped between all these structures, which is the likely cause of any warning on its trajectory's energy.", "known_errors": ["Against 15 barriers of small molecules on Ru, Rh, Ir and NiAl, derived from measurements (three are those of functionals that match molecular beams, one of them RPBE), the mean absolute error was 0.41 eV (46% of the mean size) in rev-vdW-DF2, 0.50 (55%) in r²SCAN+rVV10, 0.35 (39%) in optB88-vdW and 0.16 (18%) in RPBE. On average rev-vdW-DF2 put the 7 from the gas 0.56 eV (77%) too low, the 5 splittings on the surface 0.29 eV (31%) too low and the 3 recombinations 0.28 eV (22%) too high. In rev-vdW-DF2, 29 differences between them of over 0.2 eV (0.87 on average) were 58% off, and 86% had the right sign. So rev-vdW-DF2 missed our pass mark (0.2 eV and 25%, with differences under 50% off and 85% right in sign). RPBE met it. Trends between faces are barely tested. No measured case had a halogen, a precursor or a large ligand, or was on Mo or a silicide.", "A random 162 steps were searched again on PET-MAD alone, about three times as hard and from another seed. In rev-vdW-DF2 its top was over 0.1 eV lower (about 14% of a typical barrier) in 24, and that much higher in 11. Only 10 of the lower ones were converged saddles that lead to the products, and those were at most 0.5 eV lower.", "As a test of the program alone, VASP made r²SCAN+rVV10 single points on the same structures for 1099 steps of smaller fragments without spin. Its barriers differed from our DFT code's by a mean 0.004 eV (0.6% of their mean size), and by at most 0.03."], "outcome": "The top is a saddle that was converged on DFT's forces, with a negative curvature along its mode. DFT relaxations from its two sides gave the structures before and after it. Those could stop at 0.05 eV/Å, so either may be a shelf and no true minimum. The saddle's mode hardly changes the reacting Si–H distance, so it's mainly another motion, such as a turn, a slide or an approach to the slab.", "top_above_the_reactants_eV": {"rev-vdW-DF2": 0.08, "r²SCAN+rVV10": 0.14, "optB88-vdW": 0.08, "RPBE": -0.06, "range": "0.20 eV, of values near zero (0.06 eV without RPBE)"}, "reaction_energy_eV": {"rev-vdW-DF2": -0.69, "r²SCAN+rVV10": -0.61, "optB88-vdW": -0.62, "RPBE": -0.75, "range": "0.14 eV, 21% of their mean size (0.08 eV without RPBE)", "signs": "agree"}, "rates": {"about": "By transition-state theory, at kT/h over the highest in free energy of the top and the two sides, with no tunnelling, diffusion or count of equivalent paths. Where two fragments meet, a constant is per site, and is to be multiplied by both coverages. The adsorbate's atoms vibrate harmonically on a rigid slab, with imaginary modes and those under 50 cm⁻¹ raised to that, which understates the entropy of what is loosely bound.", "°C": [200, 300, 400], "forward": {"rev-vdW-DF2_zero_point_change_to_the_top_eV": -0.02, "rev-vdW-DF2_prefactor_over_the_top_at_300_°C_per_s": "1.9e+12", "log10_rate_constant_per_s": {"rev-vdW-DF2": [11.5, 11.7, 11.8], "r²SCAN+rVV10": [11.0, 11.2, 11.4], "optB88-vdW": [11.6, 11.7, 11.8], "RPBE": [13.0, 13.0, 12.9], "range": [2.0, 1.8, 1.5], "range_without_RPBE": [0.6, 0.5, 0.4]}}, "backward": {"rev-vdW-DF2_zero_point_change_to_the_top_eV": -0.01, "rev-vdW-DF2_prefactor_over_the_top_at_300_°C_per_s": "4.3e+12", "log10_rate_constant_per_s": {"rev-vdW-DF2": [4.4, 5.9, 6.9], "r²SCAN+rVV10": [4.7, 6.1, 7.1], "optB88-vdW": [5.1, 6.5, 7.4], "RPBE": [5.2, 6.6, 7.6], "range": [0.8, 0.7, 0.7], "range_without_RPBE": [0.7, 0.6, 0.5]}}}, "in_rev-vdW-DF2": {"apart": {"SiHCl*": "Si to 4 Ni; Cl to 1 Ni", "H*": "H to 3 Ni", "SiCl*": "Si to 3 Ni"}, "along_the_path": {"before": {"eV_against_the_top_on_the_structures_mesh": -0.08, "parting_Si1–H2_Å": 1.5, "bonded": "Si to 4 Ni; Cl to 1 Ni"}, "top": {"eV_against_the_top_on_the_structures_mesh": 0.0, "parting_Si1–H2_Å": 1.52, "bonded": "Si to 3 Ni"}, "after": {"eV_against_the_top_on_the_structures_mesh": -0.79, "parting_Si1–H2_Å": 3.09, "bonded": "Si to 3 Ni; H to 3 Ni"}}, "at_the_top": {"bonds_to_the_slab_Å": {"Si1–Ni(s)": [2.21, 2.21, 2.42]}, "own_bonds_Å": {"Si1–H2": 1.52, "Si1–Cl3": 2.08}, "bader_charge_e": 0.32, "bader_charges_e": {"Si1": 1.63, "H2": -0.6, "Cl3": -0.72}, "work_function_eV": {"clean": 5.33, "with_it": 5.42}, "d_band_centre_of_the_bonded_atoms_when_clean_eV": -1.46, "moment_of_the_cell_μB": {"clean": 41.45, "with_it": 40.34}, "largest_move_of_a_slab_atom_Å": 0.06, "wavenumbers_cm-1": "67i 41 110 181 218 434 519 601 1966", "structure_Å": "Si1 0.00 0.00 1.78; H2 -0.01 1.39 2.40; Cl3 0.01 -1.24 3.44; Ni(s) -1.27 -0.47 0.02; Ni(s) 1.27 -0.47 0.03; Ni(s) 0.00 1.71 0.06"}}, "notes": ["In RPBE the top lies below the reactants or the products, so the barrier is only the rise to the higher of those."], "run_times": ["a search for a fragment's poses with the learned potential PET-MAD (67 atoms): 132 s on 16 vCPUs (Intel Xeon).", "a search for a step's saddles with the learned potential PET-MAD (67 atoms): 2,055 s on 16 vCPUs (Intel Xeon).", "rev-vdW-DF2 search for a saddle and its ends in our DFT code, with the learned potential PET-MAD choosing the steps (67 atoms): 717 s on 16 vCPUs (AMD EPYC).", "rev-vdW-DF2 relaxation of a slab in our DFT code (64 atoms): 78 s on 16 vCPUs (AMD EPYC).", "rev-vdW-DF2 single point on a slab in our DFT code, with a search for lower electronic states, 3 runs (64 to 67 atoms): 144 to 168 s each on 16 vCPUs (AMD EPYC, Intel Xeon).", "r²SCAN+rVV10 single point on a slab in our DFT code, with a search for lower electronic states, 2 runs (64 to 67 atoms): 550 to 1,058 s each on 16 vCPUs (Intel Xeon).", "optB88-vdW single point on a slab in our DFT code, with a search for lower electronic states, 2 runs (64 to 67 atoms): 150 to 158 s each on 16 vCPUs (AMD EPYC).", "RPBE single point on a slab in our DFT code, with a search for lower electronic states, 2 runs (64 to 67 atoms): 140 to 316 s each on 16 vCPUs (AMD EPYC, Intel Xeon).", "searches for saddles and their ends with a learned potential, and not DFT (67 atoms): 17 s on one shared H100.", "rev-vdW-DF2 force constants of an adsorbate by finite differences in our DFT code (67 atoms): 404 s on 16 vCPUs (AMD EPYC)."]}